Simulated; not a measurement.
{"formula": "CaCo2ZnGe2", "space_group": "P-3m1", "property": "plasma frequency and Fermi velocity", "method": {"name": "r²SCAN", "program": "The DFT code and BoltzTraP2 26.3.1", "known_error": "In our tests on 28 metals, its plasma frequencies missed the measured ones by 13% in the median and were mostly too high, most of all in the magnets Fe and FeSn, at 1.7 and 2.6 times the measured."}, "notes": ["BoltzTraP2 interpolated the bands from 264 irreducible k-points. The sums over the Fermi surface are at 300 K, without spin–orbit coupling. The plasma frequency is Drude's, unscreened. All electrons are taken to have one mean free path λ, which isn't calculated. Correlations that make electrons heavier are left out.", "These are the figures of the magnetic order that is given, and can change much with that order.", "The remaining notes are on the crystal's structure and ground state.", "r²SCAN puts the magnetic metals Cr, Fe and Co too low in energy beside many of their compounds, so one that has been made can seem unstable, most of all where that element is among its competing phases.", "r²SCAN can give a metal moments that are too large, or that the real one lacks, and can choose the wrong order."], "structure": {"cell": {"a": 4.02, "c": 6.908}, "sites": [["Ca", "1a", 0, 0, 0], ["Co", "2d", "1/3", "2/3", 0.369], ["Zn", "1b", 0, 0, 0.5], ["Ge", "2d", "1/3", "2/3", 0.7157]], "relaxed_in": "r²SCAN", "starting_structure": "a calculated one from the Alexandria database"}, "values": {"plasma_frequency_eV": 4.36, "rms_fermi_velocity_1e5_m_per_s": 5.72, "resistivity_times_mean_free_path_1e-16_ohm_m2": 15.5, "lowest_plasma_frequency_eV": 2.3, "highest_plasma_frequency_eV": 5.09, "resistivity_times_mean_free_path_along_best_axis_1e-16_ohm_m2": 11.4, "resistivity_times_mean_free_path_along_worst_axis_1e-16_ohm_m2": 54.3, "spin_polarisation_of_current_percent": 51}, "ground_state": {"method": "r²SCAN", "program": "dft", "energy_above_hull_meV_per_atom": 49, "magnetic_order": "ferromagnetic"}, "notes_on_the_results": {"notes": ["The plasma frequency is 5.09 eV in the ab plane and 2.30 along c, with a root mean square of 4.36.", "The resistivity times λ is 11.4 × 10⁻¹⁶ Ω m² in the ab plane and 54.3 along c, with a harmonic mean of 15.5.", "The mean plasma frequency is 3.80 eV for the majority spin and 2.15 eV for the minority spin, which add in squares. In these sums the two spins have 0.22 and 0.14 states per eV and atom, with root-mean-square velocities of 6.36 and 4.52 × 10⁵ m/s. With one relaxation time, the current's spin polarisation is 51%, in favour of the majority spin."]}, "run_times": {"this_property": ["r²SCAN single point with band energies, 3 runs (6 atoms, 1,152 k-points, spin-polarised): from 21 s (bands at 101 k-points) to 38 s (bands at 264 k-points) on 16 vCPUs (Intel Xeon), summing to 81 s.", "BoltzTraP2, band interpolation and Boltzmann transport, 2 runs (6 atoms, 11 bands): 15 s (264 irreducible k-points) and 17 s (101 irreducible k-points) on 4 vCPUs (AMD EPYC).", "Together these used 24 vCPU-minutes."]}}